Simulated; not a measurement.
{"series": "the step X–H + H on an anion → bare X + H₂, in a cell of charge +1 (X is the site's own atom), at the dangling bonds in a stack of HfO₂/SiO₂ on Si₀.₅Ge₀.₅(001)", "what_changes": "the site", "about": "These values are gathered from the members' own records, and the series may have further members that aren't given here. A pair of members is compared in the methods that have both. The methods disagree on it if two put it in opposite orders, each by more than any stated margin, and it's otherwise too close to tell if one is within that margin. Signs are counted likewise. A percentage is null where the mean size is within the margin. Agreement between methods doesn't show that they're right.", "quantities": [{"quantity": "the barrier from the start, in eV", "methods_and_checks": ["Plane-wave PAW DFT, with waves that fade out about a cutoff of 510 eV and end at 561, the one k-point (¼, ¼, ¼) and 0.01 eV of Gaussian smearing. A learned potential proposed each route, and r²SCAN and HSE06 each relaxed its ends and its elastic band, unless a member's note says otherwise. The other hybrids are single points on HSE06's path, and the other functionals on r²SCAN's. Each member has its own lowest route, so the partner atoms can differ, as well as what the series changes. A route has a start and an end. Each is this route's own local minimum, with the reactants or the products side by side, and their lowest form can lie well under it. A site alone was relaxed once from the clean stack's structure, with no search for lower forms. Against 10 measured activation energies of H₂'s reaction with dangling bonds and of the H's loss, with zero-point terms, HSE06 was 0.35 eV off on average (16% of their size). That missed our marks, but beat predicting no change between like cases. The others' mean misses were: HISS 0.36 eV (17%), r²SCAN 0.39 eV (18%). At the Si and Ge of a channel, its barriers counted from H₂ in the gas were on average 0.33 eV too low (21%), and its energies to free an H atom 0.48 eV too high (18%). Some of the measured barriers count from H₂ dissolved in the oxide, which could move that first error by 0.1 eV (6%) either way. Those are all in Si, SiGe, SiC or SiO₂, and no other material's, passivant's or step's energy was checked. For HfO₂/SiO₂ on Si₀.₅Ge₀.₅(001), the HSE06 barrier for holes from amorphous HfO₂ into amorphous SiO₂, as a mean over its interfaces, is 0.54 eV (53%) under the median of 2 laboratories' measurements. For HfO₂/SiO₂ on Si₀.₅Ge₀.₅(001), the HSE06 barrier for electrons from Si₀.₅Ge₀.₅ into amorphous SiO₂, as a mean over its interfaces, is 0.75 eV (24%) under one laboratory's measurement. "], "members": [{"member": "a dangling bond on Si, backed by one Ge, one O and one Si, at H102, 0.7 Å into the Si₀.₅Ge₀.₅ from interface 1, the upper (001) face of Si₀.₅Ge₀.₅ under SiO₂", "HSE06": 0.26, "HISS": 0.33, "r²SCAN": 0.18}, {"member": "a dangling bond on Si, backed by one Ge, one O and one Si, at H114, 0.4 Å into the Si₀.₅Ge₀.₅ from interface 4, the lower (001) face of Si₀.₅Ge₀.₅ under SiO₂", "note": "In r²SCAN another route's start, with the reactants placed otherwise, lies 0.34 eV under this one's, so the barrier from there is that much higher.", "HSE06": 0.9, "HISS": 1.06, "r²SCAN": 0.75}, {"member": "a dangling bond on Si, backed by two Si and one Ge, at H116, 0.6 Å into the Si₀.₅Ge₀.₅ from interface 4, the lower (001) face of Si₀.₅Ge₀.₅ under SiO₂", "note": "In r²SCAN another route's start, with the reactants placed otherwise, lies 0.29 eV under this one's, so the barrier from there is that much higher.", "HSE06": 1.21, "HISS": 1.36, "r²SCAN": 1.09}], "agreement": {"margin": 0.05, "all methods": {"on_each_member's_sign": {"agree": 3, "disagree": 0}, "on_each_pair's_order": {"agree": 3, "disagree": 0}}, "HISS against HSE06": {"on_each_member's_sign": {"agree": 3, "disagree": 0}, "on_each_pair's_order": {"agree": 3, "disagree": 0}, "mean_difference": 0.127, "mean_absolute_difference_as_percent_of_the_mean_size": 16.0, "mean_absolute_difference_in_changes_between_members_as_percent_of_their_mean_size": 9.5}, "r²SCAN against HSE06": {"on_each_member's_sign": {"agree": 3, "disagree": 0}, "on_each_pair's_order": {"agree": 3, "disagree": 0}, "mean_difference": -0.117, "mean_absolute_difference_as_percent_of_the_mean_size": 14.8, "mean_absolute_difference_in_changes_between_members_as_percent_of_their_mean_size": 7.4}}}, {"quantity": "the reverse barrier, in eV", "methods_and_checks": ["Plane-wave PAW DFT, with waves that fade out about a cutoff of 510 eV and end at 561, the one k-point (¼, ¼, ¼) and 0.01 eV of Gaussian smearing. A learned potential proposed each route, and r²SCAN and HSE06 each relaxed its ends and its elastic band, unless a member's note says otherwise. The other hybrids are single points on HSE06's path, and the other functionals on r²SCAN's. Each member has its own lowest route, so the partner atoms can differ, as well as what the series changes. A route has a start and an end. Each is this route's own local minimum, with the reactants or the products side by side, and their lowest form can lie well under it. A site alone was relaxed once from the clean stack's structure, with no search for lower forms. Against 10 measured activation energies of H₂'s reaction with dangling bonds and of the H's loss, with zero-point terms, HSE06 was 0.35 eV off on average (16% of their size). That missed our marks, but beat predicting no change between like cases. The others' mean misses were: HISS 0.36 eV (17%), r²SCAN 0.39 eV (18%). At the Si and Ge of a channel, its barriers counted from H₂ in the gas were on average 0.33 eV too low (21%), and its energies to free an H atom 0.48 eV too high (18%). Some of the measured barriers count from H₂ dissolved in the oxide, which could move that first error by 0.1 eV (6%) either way. Those are all in Si, SiGe, SiC or SiO₂, and no other material's, passivant's or step's energy was checked. For HfO₂/SiO₂ on Si₀.₅Ge₀.₅(001), the HSE06 barrier for holes from amorphous HfO₂ into amorphous SiO₂, as a mean over its interfaces, is 0.54 eV (53%) under the median of 2 laboratories' measurements. For HfO₂/SiO₂ on Si₀.₅Ge₀.₅(001), the HSE06 barrier for electrons from Si₀.₅Ge₀.₅ into amorphous SiO₂, as a mean over its interfaces, is 0.75 eV (24%) under one laboratory's measurement. "], "members": [{"member": "a dangling bond on Si, backed by one Ge, one O and one Si, at H102, 0.7 Å into the Si₀.₅Ge₀.₅ from interface 1, the upper (001) face of Si₀.₅Ge₀.₅ under SiO₂", "HSE06": 0.22, "HISS": 0.22, "r²SCAN": 0.28}, {"member": "a dangling bond on Si, backed by one Ge, one O and one Si, at H114, 0.4 Å into the Si₀.₅Ge₀.₅ from interface 4, the lower (001) face of Si₀.₅Ge₀.₅ under SiO₂", "note": "In r²SCAN another route's start, with the reactants placed otherwise, lies 0.34 eV under this one's, so the barrier from there is that much higher.", "HSE06": 0.68, "HISS": 0.78, "r²SCAN": 0.71}, {"member": "a dangling bond on Si, backed by two Si and one Ge, at H116, 0.6 Å into the Si₀.₅Ge₀.₅ from interface 4, the lower (001) face of Si₀.₅Ge₀.₅ under SiO₂", "note": "In r²SCAN another route's start, with the reactants placed otherwise, lies 0.29 eV under this one's, so the barrier from there is that much higher.", "HSE06": 0.34, "HISS": 0.33}], "agreement": {"margin": 0.05, "all methods": {"on_each_member's_sign": {"agree": 3, "disagree": 0}, "on_each_pair's_order": {"agree": 3, "disagree": 0}}, "HISS against HSE06": {"on_each_member's_sign": {"agree": 3, "disagree": 0}, "on_each_pair's_order": {"agree": 3, "disagree": 0}, "mean_difference": 0.03, "mean_absolute_difference_as_percent_of_the_mean_size": 8.9, "mean_absolute_difference_in_changes_between_members_as_percent_of_their_mean_size": 23.9}, "r²SCAN against HSE06": {"on_each_member's_sign": {"agree": 2, "disagree": 0}, "on_each_pair's_order": {"agree": 1, "disagree": 0}, "mean_difference": 0.045, "mean_absolute_difference_as_percent_of_the_mean_size": 10.0, "mean_absolute_difference_in_changes_between_members_as_percent_of_their_mean_size": 6.5}}}, {"quantity": "the reaction energy, in eV", "methods_and_checks": ["Plane-wave PAW DFT, with waves that fade out about a cutoff of 510 eV and end at 561, the one k-point (¼, ¼, ¼) and 0.01 eV of Gaussian smearing. A learned potential proposed each route, and r²SCAN and HSE06 each relaxed its ends and its elastic band, unless a member's note says otherwise. The other hybrids are single points on HSE06's path, and the other functionals on r²SCAN's. Each member has its own lowest route, so the partner atoms can differ, as well as what the series changes. A route has a start and an end. Each is this route's own local minimum, with the reactants or the products side by side, and their lowest form can lie well under it. A site alone was relaxed once from the clean stack's structure, with no search for lower forms. Against 10 measured activation energies of H₂'s reaction with dangling bonds and of the H's loss, with zero-point terms, HSE06 was 0.35 eV off on average (16% of their size). That missed our marks, but beat predicting no change between like cases. The others' mean misses were: HISS 0.36 eV (17%), r²SCAN 0.39 eV (18%). At the Si and Ge of a channel, its barriers counted from H₂ in the gas were on average 0.33 eV too low (21%), and its energies to free an H atom 0.48 eV too high (18%). Some of the measured barriers count from H₂ dissolved in the oxide, which could move that first error by 0.1 eV (6%) either way. Those are all in Si, SiGe, SiC or SiO₂, and no other material's, passivant's or step's energy was checked. For HfO₂/SiO₂ on Si₀.₅Ge₀.₅(001), the HSE06 barrier for holes from amorphous HfO₂ into amorphous SiO₂, as a mean over its interfaces, is 0.54 eV (53%) under the median of 2 laboratories' measurements. For HfO₂/SiO₂ on Si₀.₅Ge₀.₅(001), the HSE06 barrier for electrons from Si₀.₅Ge₀.₅ into amorphous SiO₂, as a mean over its interfaces, is 0.75 eV (24%) under one laboratory's measurement. "], "members": [{"member": "a dangling bond on Si, backed by one Ge, one O and one Si, at H102, 0.7 Å into the Si₀.₅Ge₀.₅ from interface 1, the upper (001) face of Si₀.₅Ge₀.₅ under SiO₂", "HSE06": 0.04, "HISS": 0.11, "r²SCAN": -0.1}, {"member": "a dangling bond on Si, backed by one Ge, one O and one Si, at H114, 0.4 Å into the Si₀.₅Ge₀.₅ from interface 4, the lower (001) face of Si₀.₅Ge₀.₅ under SiO₂", "note": "In r²SCAN another route's start, with the reactants placed otherwise, lies 0.34 eV under this one's, so the barrier from there is that much higher.", "HSE06": 0.23, "HISS": 0.28, "r²SCAN": 0.04}, {"member": "a dangling bond on Si, backed by two Si and one Ge, at H116, 0.6 Å into the Si₀.₅Ge₀.₅ from interface 4, the lower (001) face of Si₀.₅Ge₀.₅ under SiO₂", "note": "In r²SCAN another route's start, with the reactants placed otherwise, lies 0.29 eV under this one's, so the barrier from there is that much higher.", "HSE06": 0.86, "HISS": 1.03}], "agreement": {"margin": 0.05, "all methods": {"on_each_member's_sign": {"agree": 1, "disagree": 1, "too_close_to_tell": 1}, "on_each_pair's_order": {"agree": 3, "disagree": 0}}, "HISS against HSE06": {"on_each_member's_sign": {"agree": 2, "disagree": 0, "too_close_to_tell": 1}, "on_each_pair's_order": {"agree": 3, "disagree": 0}, "mean_difference": 0.0967, "mean_absolute_difference_as_percent_of_the_mean_size": 25.7, "mean_absolute_difference_in_changes_between_members_as_percent_of_their_mean_size": 14.6}, "r²SCAN against HSE06": {"on_each_member's_sign": {"agree": 0, "disagree": 0, "too_close_to_tell": 2}, "on_each_pair's_order": {"agree": 1, "disagree": 0}, "mean_difference": -0.165, "mean_absolute_difference_as_percent_of_the_mean_size": 122.2, "mean_absolute_difference_in_changes_between_members_as_percent_of_their_mean_size": 26.3}}}]}